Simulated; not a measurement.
{"formula": "Na2ZnSn2S6", "space_group": "Fdd2", "property": "effective masses", "method": {"name": "r²SCAN+rVV10 without spin–orbit coupling or phonons, as the bare bands' conductivity masses, averaged over each edge's carriers at 300 K", "program": "The DFT code and BoltzTraP2 26.3.1", "known_error": "In our tests against HSE06 with spin–orbit coupling, r²SCAN's mean masses were 8% off for the electrons of 12 semiconductors and 13% off for the holes of nine, which were mostly too light."}, "notes": ["A carrier's mass is the harmonic mean over directions.", "The distance to the next band is the least at one k-point, among the states within 0.1 eV of the edge.", "The remaining notes are on the crystal's structure and ground state.", "The gap in r²SCAN+rVV10 is typically 20 to 30% too narrow, by our tests."], "values": {"electron_mass_mₑ": 0.32, "electron_masses_by_direction_mₑ": {"along a": 0.23, "along c": 0.35, "along b": 0.49}, "electron_density_of_states_mass_mₑ": 0.32, "effective_density_of_conduction_states_at_300_K_per_cm3": 4.6e+18, "conduction_bottom_at": "Γ", "distance_to_the_next_conduction_band_eV": 0.5, "hole_mass_mₑ": 2.4, "hole_masses_by_direction_mₑ": {"along a": 1.1, "along c": 4.1, "along b": 14}, "hole_density_of_states_mass_mₑ": 3.8, "effective_density_of_valence_states_at_300_K_per_cm3": 1.8e+20, "valence_top_at": "Γ", "distance_to_the_next_valence_band_eV": 0.0}, "structure": {"cell": {"a": 13.008, "b": 23.448, "c": 7.241}, "sites": [["Na", "16b", 0.0785, 0.2005, 0], ["Zn", "8a", 0, 0, 0.2376], ["Sn", "16b", 0.1225, 0.1111, 0.5143], ["S", "16b", 0.0372, 0.4208, 0.5545], ["S", "16b", 0.0547, 0.3629, 0.0762], ["S", "16b", 0.1044, 0.2648, 0.6724]], "relaxed_in": "r²SCAN+rVV10", "starting_structure": "a measured one from the Crystallography Open Database"}, "ground_state": {"method": "r²SCAN+rVV10", "program": "dft", "energy_above_hull_meV_per_atom": 45, "magnetic_order": "none"}, "run_times": {"this_property": ["r²SCAN+rVV10 single point with band energies, 6 runs (22 atoms, 20 k-points): from 18 s (bands at 27 k-points) to 94 s (bands at 320 k-points) on 16 vCPUs (AMD EPYC), summing to 5.3 min.", "BoltzTraP2, band interpolation and Boltzmann transport (22 atoms, 10 bands, 342 irreducible k-points): 7 s on 4 vCPUs (Intel Xeon).", "Together these used 85 vCPU-minutes."]}}